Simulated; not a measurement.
{"material": "TiN(001) on LiF(001) (rock salt structure)", "family": "metal films on oxides and halides", "design": {"metal": "TiN(001)", "substrate": "LiF(001)"}, "interface": "TiN(001) on LiF(001) (rock salt structure)", "metal_structure": "rock salt", "model": "A clean film on a clean face, at 0 K. It is strained to a common cell with at least six of its atoms to a layer, and never to a smaller one or a multiple of that, even where the two lattices match, so it usually meets the face at many different sites. The work of adhesion is the work to part them, or twice the metal's surface energy if that is less. The contact angle follows from it by the Young–Dupré equation.", "method": "r²SCAN+rVV10 with PAW at 450 eV, in the DFT code. The learned potential PET-MAD searched for the face's reconstruction and the film's placing, and DFT relaxed the lowest that it found, with the ceramic's lower half held and the film's outer layers rigid. There is no dipole correction. Each material's crystal and surface energy, and an insulator's band edges, were calculated once beforehand, and aren't among this design's timed runs.", "check_against_measurements": {"summary": "The work of adhesion was compared with published wetting, mostly read at second hand (Harding 1970, Ogino 1973, Li 1992, Gladkikh 2015, and others). Nearly all is of liquid drops, whose works were divided by 0.78, the median ratio of the liquids' measured tensions to the calculated surface energies. On 46 pairs, changes were 0.73 J/m² off, against 0.84 for predicting none, but changes of substrate alone were no better than predicting none, and Fe, Co and Ni on silica came out about 1 J/m² too low. So the least change is supported only for a change of metal. A single contact angle, fitted to all pairs, does better, at 0.60. Pairs that reacted in the laboratory were left out, though some are allowed here, such as Ti on MgO. The angle was not scored, and the height and the barrier are unchecked. Three pairs that were found later, on Y₂O₃ and BaTiO₃, were missed by 0.4 to 0.6 J/m², and leave those figures nearly as they are. Only 16 of the listed crystals were compared, so the rest are unchecked, as are films of Sb, Bi and compounds.", "properties": {"work of adhesion": {"bar": "missed, with an error in a change of 0.73 J/m² where at most 0.45 was allowed, and 73% of signs right where 80% were needed", "least_change_taken_as_resolved": "0.8 J/m²"}}, "failed": {"a work of adhesion's change between two substrates": "an error in a change of 0.68 J/m², against a bar of 0.45 and 0.60 for predicting no change"}}, "known_limit": "The work to part is the strained film's, while the metal's surface energy is the unstrained one. The contact angle, the cap on the work of adhesion and any interface energy therefore mix the two, and may be biased where the strain changes the film's area by over 5%, as it does in this cell. The size of that bias wasn't calculated.", "warnings": ["The film is perfectly ordered, and none of its elements is let gather at a face. Its contact angle is only formal."], "caution": "Some of these results are doubtful; see the notes after them.", "work_of_adhesion_J_per_m2": 0.44, "work_to_part_J_per_m2": 0.44, "work_to_part_before_sides_relax_J_per_m2": 0.71, "work_to_part_by_PET_MAD_J_per_m2": 0.36, "given_back_as_sides_relax_J_per_m2": {"film": 0.03, "ceramic": 0.24}, "contact_angle_degrees": 139, "metal_surface_energy_J_per_m2": 1.78, "ceramic_surface_energy_mean_of_both_faces_J_per_m2": 0.54, "first_layer_above_highest_ceramic_atom_angstrom": 2.22, "first_layer_to_nearest_ceramic_atom": {"N–F": {"least_angstrom": 2.77, "mean_angstrom": 2.9, "film_atoms": 4, "film_atoms_near_the_least": 4, "near_means_within_angstrom": 0.35}, "N–Li": {"least_angstrom": 2.16, "mean_angstrom": 2.81, "film_atoms": 4, "film_atoms_near_the_least": 1, "near_means_within_angstrom": 0.35}, "Ti–F": {"least_angstrom": 2.58, "mean_angstrom": 2.58, "film_atoms": 4, "film_atoms_near_the_least": 4, "near_means_within_angstrom": 0.35}, "Ti–Li": {"least_angstrom": 2.99, "mean_angstrom": 2.99, "film_atoms": 4, "film_atoms_near_the_least": 4, "near_means_within_angstrom": 0.35}}, "in_the_top_angstrom_of_a_cell_of_the_bare_face": "1 F and 1 Li", "area_angstrom2": 39.5, "film_principal_strains": [0.0514, 0.0514], "angle_as_laid_between_film_shortest_in_plane_bond_and_face_shortest_repeat_degrees": 18.4, "k_mesh": [4, 4, 1], "electron_barrier_with_HSE06_edges_eV": 4.4, "ceramic_HSE06_gap_on_its_mesh_eV": 11.8, "barrier_range_over_the_middle_atoms_eV": 0.25, "barrier_definition": "The bulk's HSE06 conduction edge, lined up on the electrostatic potential at the slab's middle atoms, less the slab's r²SCAN+rVV10 Fermi level. The range is the span of those atoms' line-ups. That span is between single sites of a thin, relaxed slab, and isn't the mean's error. In 173 test designs the innermost atoms alone moved the mean by at most about 0.25 eV.", "bulk_HSE06_and_r2SCAN_edges_seconds_on_16_CPUs": 9, "structure_relaxed_by_PET_MAD": {"cell_angstrom": [[2.81, 5.619, 0.0], [-5.619, 2.81, 0.0], [0.0, 0.0, 27.897]], "elements": ["F", "F", "F", "F", "F", "Li", "Li", "Li", "Li", "Li", "F", "F", "F", "F", "F", "Li", "Li", "Li", "Li", "Li", "F", "F", "F", "F", "F", "Li", "Li", "Li", "Li", "Li", "F", "F", "F", "F", "F", "Li", "Li", "Li", "Li", "Li", "F", "F", "F", "F", "F", "Li", "Li", "Li", "Li", "Li", "Ti", "Ti", "Ti", "Ti", "N", "N", "N", "N", "Ti", "Ti", "Ti", "Ti", "N", "N", "N", "N", "Ti", "Ti", "Ti", "Ti", "N", "N", "N", "N", "Ti", "Ti", "Ti", "Ti", "N", "N", "N", "N"], "positions_angstrom": [[-1.405, 4.216, 5.5], [-1.405, 7.026, 5.5], [-4.215, 4.216, 5.5], [1.404, 4.216, 5.5], [-1.405, 1.407, 5.5], [-2.809, 2.812, 5.559], [-2.809, 5.622, 5.559], [0.0, 0.003, 5.559], [0.0, 2.812, 5.559], [0.0, 5.622, 5.559], [-2.809, 2.812, 7.512], [-2.809, 5.621, 7.512], [0.0, 0.002, 7.512], [0.0, 2.812, 7.512], [0.0, 5.621, 7.512], [-1.404, 4.216, 7.5], [-1.404, 7.026, 7.5], [-4.214, 4.216, 7.5], [1.405, 4.216, 7.5], [-1.404, 1.407, 7.5], [-1.405, 4.214, 9.497], [-1.405, 7.024, 9.497], [-4.214, 4.214, 9.497], [1.405, 4.214, 9.497], [-1.405, 1.405, 9.497], [-2.81, 2.81, 9.497], [-2.81, 5.619, 9.497], [0.0, 0.0, 9.497], [0.0, 2.81, 9.497], [0.0, 5.619, 9.497], [-2.814, 2.734, 11.586], [-2.882, 5.632, 11.579], [2.809, 5.625, 11.586], [0.08, 2.81, 11.586], [0.007, 5.697, 11.576], [-1.405, 4.219, 11.404], [-1.461, 7.048, 11.404], [-4.231, 4.166, 11.403], [1.422, 4.273, 11.395], [-1.352, 1.396, 11.403], [-1.401, 4.224, 13.237], [-1.812, 6.723, 13.973], [-3.895, 3.827, 13.979], [1.083, 4.653, 13.981], [-0.988, 1.749, 13.993], [-2.485, 2.781, 13.523], [-2.842, 5.305, 13.508], [2.809, 5.639, 14.038], [0.053, 3.154, 13.516], [-0.329, 5.675, 13.497], [-3.618, 10.525, 16.216], [-6.365, 12.076, 16.224], [-2.071, 13.267, 16.212], [-4.808, 14.815, 16.22], [-1.406, 11.261, 16.135], [-4.222, 12.672, 16.095], [-2.803, 8.454, 16.145], [-5.623, 9.866, 16.136], [-4.187, 12.674, 18.197], [-1.424, 11.288, 18.216], [-5.604, 9.829, 18.216], [-2.842, 8.454, 18.215], [-3.524, 10.557, 18.198], [-6.329, 11.981, 18.196], [-2.103, 13.361, 18.2], [-4.906, 14.782, 18.198], [-3.511, 10.563, 20.284], [-6.321, 11.968, 20.284], [-2.107, 13.373, 20.284], [-4.916, 14.778, 20.284], [-1.404, 11.266, 20.285], [-4.214, 12.67, 20.285], [-2.809, 8.456, 20.285], [-5.618, 9.861, 20.285], [-4.214, 12.67, 22.397], [-1.404, 11.266, 22.397], [-5.618, 9.861, 22.397], [-2.809, 8.456, 22.397], [-3.511, 10.563, 22.397], [-6.321, 11.968, 22.397], [-2.107, 13.373, 22.397], [-4.916, 14.778, 22.397]]}, "structure_relaxed_by_DFT": {"cell_angstrom": [[2.81, 5.619, 0.0], [-5.619, 2.81, 0.0], [0.0, 0.0, 27.897]], "elements": ["F", "F", "F", "F", "F", "Li", "Li", "Li", "Li", "Li", "F", "F", "F", "F", "F", "Li", "Li", "Li", "Li", "Li", "F", "F", "F", "F", "F", "Li", "Li", "Li", "Li", "Li", "F", "F", "F", "F", "F", "Li", "Li", "Li", "Li", "Li", "F", "F", "F", "F", "F", "Li", "Li", "Li", "Li", "Li", "Ti", "Ti", "Ti", "Ti", "N", "N", "N", "N", "Ti", "Ti", "Ti", "Ti", "N", "N", "N", "N", "Ti", "Ti", "Ti", "Ti", "N", "N", "N", "N", "Ti", "Ti", "Ti", "Ti", "N", "N", "N", "N"], "positions_angstrom": [[-1.405, 4.216, 5.5], [-1.405, 7.026, 5.5], [-4.215, 4.216, 5.5], [1.404, 4.216, 5.5], [-1.405, 1.407, 5.5], [-2.809, 2.812, 5.559], [-2.809, 5.622, 5.559], [0.0, 0.003, 5.559], [0.0, 2.812, 5.559], [0.0, 5.622, 5.559], [-2.809, 2.812, 7.512], [-2.809, 5.621, 7.512], [0.0, 0.002, 7.512], [0.0, 2.812, 7.512], [0.0, 5.621, 7.512], [-1.404, 4.216, 7.5], [-1.404, 7.026, 7.5], [-4.214, 4.216, 7.5], [1.405, 4.216, 7.5], [-1.404, 1.407, 7.5], [-1.405, 4.214, 9.497], [-1.405, 7.024, 9.497], [-4.214, 4.214, 9.497], [1.405, 4.214, 9.497], [-1.405, 1.405, 9.497], [-2.81, 2.81, 9.497], [-2.81, 5.619, 9.497], [0.0, 0.0, 9.497], [0.0, 2.81, 9.497], [0.0, 5.619, 9.497], [-2.814, 2.763, 11.487], [-2.859, 5.63, 11.486], [2.809, 5.624, 11.488], [0.051, 2.808, 11.486], [0.008, 5.673, 11.485], [-1.404, 4.217, 11.418], [-1.454, 7.037, 11.503], [-4.222, 4.168, 11.504], [1.414, 4.27, 11.503], [-1.352, 1.402, 11.504], [-1.404, 4.222, 13.241], [-1.573, 6.88, 13.613], [-4.061, 4.052, 13.61], [1.254, 4.395, 13.617], [-1.231, 1.565, 13.618], [-2.662, 2.793, 13.427], [-2.829, 5.477, 13.424], [2.81, 5.631, 13.844], [0.026, 2.962, 13.424], [-0.147, 5.647, 13.421], [-3.688, 10.485, 16.128], [-6.385, 12.129, 16.131], [-2.042, 13.184, 16.12], [-4.744, 14.826, 16.122], [-1.405, 11.246, 16.016], [-4.218, 12.652, 16.01], [-2.808, 8.445, 16.0], [-5.619, 9.852, 16.017], [-4.201, 12.68, 18.096], [-1.394, 11.274, 18.112], [-5.626, 9.818, 18.112], [-2.826, 8.423, 18.104], [-3.532, 10.545, 18.078], [-6.327, 11.972, 18.08], [-2.104, 13.343, 18.08], [-4.902, 14.768, 18.082], [-3.513, 10.55, 20.162], [-6.323, 11.955, 20.162], [-2.108, 13.36, 20.162], [-4.918, 14.765, 20.162], [-1.406, 11.253, 20.162], [-4.216, 12.658, 20.162], [-2.811, 8.443, 20.162], [-5.62, 9.848, 20.162], [-4.216, 12.658, 22.275], [-1.406, 11.253, 22.275], [-5.62, 9.848, 22.275], [-2.811, 8.443, 22.275], [-3.513, 10.55, 22.275], [-6.323, 11.955, 22.275], [-2.108, 13.36, 22.275], [-4.918, 14.765, 22.275]]}, "notes_on_the_results": {"warnings": ["The ceramic's top, from which the height is taken, is at its highest Li, and 0.36 Å above the bare face's. Of the atoms in its outer 1 Å, 1 of 5 Li has risen by 0.42 Å, 4 of 5 F have risen by 0.13 Å and 1 of 5 F has sunk by 0.24 Å. The rest have kept their heights within 0.1 Å."]}, "run_times": ["search of a film's placings with PET-MAD (82 atoms): 84 s on 16 vCPUs (AMD EPYC).", "r²SCAN+rVV10 relaxation of a slab, 5 runs (32 to 82 atoms): 23 to 236 s each on 16 vCPUs (AMD EPYC, Intel Xeon).", "r²SCAN+rVV10 levels of a slab (82 atoms): 24 s on 16 vCPUs (AMD EPYC)."]}